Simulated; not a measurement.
{"formula": "C21H15BrO", "space_group": "Cc", "property": "relaxed structure and formation energy", "method": {"name": "r²SCAN+rVV10", "program": "dft", "known_error": "On molecular and organic crystals with hydrogen in our tests, none with a Hubbard U, it put 14 formation energies 0.1 eV per atom below their measured enthalpies, and made volumes 5% too small, on average. Its competing phases and elements may have used any of our builds. Put on one zero, their energies agreed within 0.13 meV per atom in nine of ten, but about one magnetic run in fifty ended in another state."}, "notes": ["The hull is built from a list of measured and predicted phases of these elements, in the same method. Most of those were relaxed by a learned potential and then loosely by DFT, which in a few left the potential's cell as it was.", "The formation energy leaves out zero-point energy, which matters with so much hydrogen.", "The cohesive energy is relative to free atoms, and not to free molecules.", "An organic compound can lie far above the hull and still keep, since its bonds change only over high barriers.", "The groups are judged by their atoms' distances, and leave out bonds to metals.", "A label such as C1 counts that element's sites, in the structure's order.", "The formation energy is relative to graphite, H₂ molecules, O₂ molecules and solid Br₂.", "Our list of phases has no other structure of this formula, so none was compared.", "In a crystal of molecules, the gap in r²SCAN+rVV10 was typically 35 to 45% narrower than by G₀W₀ in our tests."], "structure": {"cell": {"a": 36.859, "b": 6.976, "c": 5.92, "beta": 92.23}, "sites": [["C", "4a", 0, 0.1622, 0], ["C", "4a", 0.014, 0.3363, 0.5915], ["C", "4a", 0.0351, 0.1666, 0.9233], ["C", "4a", 0.043, 0.2515, 0.716], ["C", "4a", 0.0802, 0.2521, 0.6312], ["C", "4a", 0.0872, 0.3245, 0.4163], ["C", "4a", 0.11, 0.1805, 0.7608], ["C", "4a", 0.122, 0.3277, 0.3369], ["C", "4a", 0.1448, 0.1846, 0.6823], ["C", "4a", 0.1517, 0.2585, 0.4675], ["C", "4a", 0.1872, 0.2594, 0.3714], ["C", "4a", 0.2192, 0.2161, 0.4762], ["C", "4a", 0.2525, 0.2143, 0.347], ["C", "4a", 0.288, 0.2291, 0.4743], ["C", "4a", 0.2907, 0.3067, 0.6916], ["C", "4a", 0.3195, 0.1733, 0.3682], ["C", "4a", 0.3244, 0.331, 0.8009], ["C", "4a", 0.3534, 0.1936, 0.4764], ["C", "4a", 0.3552, 0.2732, 0.6921], ["C", "4a", 0.4716, 0.2565, 0.3716], ["C", "4a", 0.479, 0.1674, 0.1686], ["H", "4a", 0.0185, 0.4078, 0.4328], ["H", "4a", 0.0565, 0.1003, 0.0265], ["H", "4a", 0.0653, 0.3791, 0.3077], ["H", "4a", 0.1062, 0.12, 0.9265], ["H", "4a", 0.1265, 0.3853, 0.1701], ["H", "4a", 0.1669, 0.1269, 0.7878], ["H", "4a", 0.1878, 0.2987, 0.1934], ["H", "4a", 0.2213, 0.1817, 0.6548], ["H", "4a", 0.2668, 0.3505, 0.7785], ["H", "4a", 0.3171, 0.1126, 0.1998], ["H", "4a", 0.3265, 0.393, 0.9683], ["H", "4a", 0.3777, 0.1483, 0.3949], ["H", "4a", 0.4442, 0.2614, 0.431], ["H", "4a", 0.4575, 0.0978, 0.0693], ["H", "4a", 0.4949, 0.406, 0.6601], ["O", "4a", 0.2516, 0.2033, 0.1394], ["Br", "4a", 0.401, 0.3013, 0.8467]], "relaxed_in": "r²SCAN+rVV10", "before_relaxation": {"source": "a measured one from the Crystallography Open Database", "space_group": "Cc", "cell": {"a": 37.35, "b": 7.366, "c": 6.098, "beta": 92.63}, "sites": [["C", "4a", 0, 0.1621, 0], ["C", "4a", 0.0133, 0.3359, 0.6172], ["C", "4a", 0.0339, 0.1669, 0.9263], ["C", "4a", 0.0415, 0.2511, 0.7317], ["C", "4a", 0.0786, 0.252, 0.644], ["C", "4a", 0.0861, 0.3264, 0.439], ["C", "4a", 0.1083, 0.1809, 0.7704], ["C", "4a", 0.1202, 0.3297, 0.3603], ["C", "4a", 0.1428, 0.1834, 0.6895], ["C", "4a", 0.15, 0.2585, 0.4834], ["C", "4a", 0.1854, 0.2569, 0.3945], ["C", "4a", 0.2166, 0.2156, 0.4922], ["C", "4a", 0.2498, 0.2184, 0.3725], ["C", "4a", 0.2856, 0.2319, 0.4937], ["C", "4a", 0.2887, 0.3055, 0.705], ["C", "4a", 0.3169, 0.1811, 0.3915], ["C", "4a", 0.3219, 0.329, 0.8144], ["C", "4a", 0.3503, 0.1967, 0.5015], ["C", "4a", 0.3521, 0.2737, 0.7121], ["C", "4a", 0.4712, 0.2578, 0.3825], ["C", "4a", 0.4786, 0.1668, 0.1912], ["H", "4a", 0.0177, 0.3963, 0.4872], ["H", "4a", 0.0524, 0.112, 0.0094], ["H", "4a", 0.0673, 0.3754, 0.3528], ["H", "4a", 0.1048, 0.1321, 0.9085], ["H", "4a", 0.1237, 0.38, 0.223], ["H", "4a", 0.1616, 0.1338, 0.7744], ["H", "4a", 0.1862, 0.2897, 0.2478], ["H", "4a", 0.2176, 0.184, 0.64], ["H", "4a", 0.268, 0.3397, 0.7741], ["H", "4a", 0.3154, 0.1367, 0.2484], ["H", "4a", 0.3237, 0.3809, 0.9535], ["H", "4a", 0.371, 0.1568, 0.4368], ["H", "4a", 0.4479, 0.2653, 0.4304], ["H", "4a", 0.4604, 0.1071, 0.1117], ["H", "4a", 0.496, 0.396, 0.632], ["O", "4a", 0.2494, 0.2059, 0.1664], ["Br", "4a", 0.3979, 0.298, 0.8598]]}}, "values": {"formation_energy_eV_per_atom": -0.017, "energy_above_hull_meV_per_atom": 193, "cohesive_energy_eV_per_atom": 5.31, "band_gap_eV": 2.28, "gap_is_direct": false, "least_direct_gap_eV": 2.31, "density_g_per_cm3": 1.59, "volume_Å3_per_atom": 10.01, "magnetic_order": "none", "covalent_groups_of_non_metals_per_formula_unit": {"C21H15BrO": 1}, "dimensions_of_bonding": 0, "is_polar": true, "nearest_neighbours_Å": {"C–H": 1.08, "C–O": 1.23, "C–C": 1.35, "C–Br": 1.9}, "neighbours": {"C1, C2, C3, C6, C7, C8, C9, C11, C12, C15, C16, C17, C18, C20 and C21": "1 H at 1.08 to 1.09 Å and 2 C at 1.35 to 1.47 Å (C–C–C 118 to 127°)", "C4, C5, C10 and C14": "3 C at 1.40 to 1.49 Å", "C13": "1 O at 1.23 Å and 2 C at 1.47 and 1.49 Å", "C19": "2 C at 1.39 Å (122° apart) and 1 Br at 1.90 Å", "H1, H2, H3, H4, H5, H6, H7, H8, H9, H10, H11, H12, H13, H14 and H15": "1 C at 1.08 to 1.09 Å", "O": "1 C at 1.23 Å", "Br": "1 C at 1.90 Å"}, "lowest_mixture_of_other_formulas": [{"formula": "C", "share_of_atoms": 0.474}, {"formula": "CH4", "space_group": "I-43m", "share_of_atoms": 0.395, "formation_energy_eV_per_atom": -0.258, "structure_is_from": "the Materials Project"}, {"formula": "(H3O)Br", "space_group": "R3m", "share_of_atoms": 0.132, "formation_energy_eV_per_atom": -0.827, "structure_is_from": "the Materials Project"}], "energy_above_that_mixture_meV_per_atom": 193}, "measured": ["Measured at 296 K: a = 37.350 Å, b = 7.366 Å, c = 6.098 Å and β = 92.63° (Fischer et al., Acta Crystallographica E, 2007; COD 2212480). The relaxed volume is 9.2% smaller. In the measured cell, the relaxed fractional coordinates put every atom but H within 0.13 Å of its measured place, and every H within 0.31 Å. A measured place of H is often rough, above all where it was found with X-rays, which hardly see H and put it too near the atom that it is bonded to."], "notes_on_the_results": {"notes": ["DFT reaches this structure both by itself and after a learned potential has taken the relaxation's first steps. No distortion of lower symmetry was looked for, except any that an order of spins or orbitals brings, so the crystal may be unstable against one.", "Its volume ends 9% smaller than in the measured structure from which it began. The calculation leaves out thermal and zero-point expansion.", "The strongest bonds, judged by their lengths, form separate C₂₁H₁₅OBr groups, and the shortest contact between those is H–H at 2.42 Å. Between atoms other than H it is C–O at 3.15 Å.", "No moments survive from a start with parallel spins.", "The band gap is indirect, from the zone-boundary point k = (1, 0, −0.5) to the zone-boundary point k = (1, 0, 0). The least direct gap lies at the zone-boundary point k = (1, 0, 0). Here k is in the reciprocal axes of the conventional cell."]}, "run_times": {"relaxation_and_ground_state": ["The learned potential PET-MAD, first guess at the structure, which DFT may not use (76 atoms): 71 s on 4 vCPUs (AMD EPYC).", "r²SCAN+rVV10 single point, 2 runs (76 atoms, 12 k-points, spin-polarised): 18 to 25 s each on 16 vCPUs.", "r²SCAN+rVV10 relaxation, 5 runs (76 atoms): from 24 s (20 k-points, 2 steps) to 90 s (20 k-points, 10 steps) on 16 vCPUs, summing to 4.3 min.", "r²SCAN+rVV10 single point with band energies, 3 runs (76 atoms, 20 k-points): from 28 s (bands at 35 k-points) to 39 s (bands at 34 k-points) on 16 vCPUs, summing to 1.7 min.", "Together these used 1.9 vCPU-hours."]}}